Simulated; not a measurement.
{"formula": "La2MgAu3Ga4", "space_group": "P-4m2", "property": "optical response and colour of a metal", "method": {"name": "r²SCAN", "program": "dft", "known_error": "In our tests on 21 metals, its reflectance near 633 nm missed the measured one by 4 percentage points in the median, but by 19 to 28 in copper, TiN and AuAl₂, and in an earlier test by 38 in VN."}, "notes": ["The spectrum is that of independent particles, without local fields or spin–orbit coupling. The free electrons' damping isn't calculated, but taken as 0.1 eV. The transitions between bands are smeared by 0.1 eV, and their lifetimes, which would smooth peaks and dips, are left out.", "A reflectance is a flat surface's at normal incidence, and the colour is that of its mirror reflection in daylight. They and ε are means over polarisations. The film is free-standing and has that mean ε, and the sunlight is AM1.5G. The sphere is far smaller than the wavelength, and a value for a range is a mean over photon energy.", "r²SCAN puts the filled d bands of Au too high, so any transitions from them begin too low, in a true metal by some tenths of an eV. r²SCAN misplaces the f levels of La, so the transitions from or to them are unreliable.", "The lowest plasmon is taken as the first energy at which ε₁ rises through zero with an ε₂ under 2, or under 5 if that zero is sharp. The strongest peak of energy loss can lie far higher. Over 8 eV ε₁ often grazes zero, so the plasmon can be many eV wide, and another zero could have counted. Its energy hasn't been tested against measurement."], "values": {"unscreened_plasma_energy_of_free_electrons_eV": 4.79, "least_unscreened_plasma_energy_over_polarisations_eV": 4.08, "polarisation_of_plasmon_and_onset": "across c", "lowest_plasmon_eV": 13.05, "interband_onset_eV": null, "reflectance_percent": {"450 nm": 50, "550 nm": 53, "633 nm": 54, "650 nm": 53}, "permittivity_at_633_nm": {"ε1": -1.7, "ε2": 18}, "interband_ε2": {"0.5 eV": 48, "0.75 eV": 35, "1 eV": 24, "1.25 eV": 19, "1.5 eV": 18, "2 eV": 17, "3 eV": 11, "5 eV": 7.4}, "plasmonic_quality_−ε1/ε2_at_633_nm": 0.09, "colour_CIELAB": {"L*": 78, "a*": 1, "b*": 3, "C*": 3}, "sunlight_absorbed_by_an_opaque_piece_percent": 41, "daylight_through_a_10_nm_film_percent": 28, "width_of_hyperbolic_range_eV": 0.0, "absorption_of_a_small_sphere_in_water_um2_per_um3": {"400 to 700 nm": 19, "700 to 1350 nm": 6.8}, "mean_interband_ε2_from_800_to_2500_nm": 27}, "structure": {"cell": {"a": 4.378, "c": 11.014}, "sites": [["La", "2g", 0, 0.5, 0.2568], ["Mg", "1a", 0, 0, 0], ["Au", "1b", 0.5, 0.5, 0], ["Au", "2g", 0, 0.5, 0.6278], ["Ga", "1c", 0.5, 0.5, 0.5], ["Ga", "1d", 0, 0, 0.5], ["Ga", "2g", 0, 0.5, 0.8579]], "relaxed_in": "r²SCAN", "starting_structure": "a calculated one from the Alexandria database"}, "ground_state": {"method": "r²SCAN", "program": "dft", "energy_above_hull_meV_per_atom": 35, "magnetic_order": "none"}, "notes_on_the_results": {"notes": ["The free electrons' plasma energy is 4.79 eV (5.1 across c and 4.1 along c). The plasmon is given for light polarised across c, where the crystal conducts best. With the transitions between bands, the lowest plasmon lies at 13.05 eV, where that polarisation's ε₁ rises through zero and ε₂, with the free electrons' part, is 0.82.", "For light polarised across c, the ε₂ of the transitions between bands is already over 1 at 0.3 eV, the lowest energy that is looked at, so no onset is given. A clear window, in which it stays under 1 just above the plasmon, is looked for only where the plasmon lies under 5 eV.", "At 633 nm, depending on the polarisation, it reflects 55% across c and 50% along c, a contrast of 5 points.", "The absorption of a small sphere of it in water has no strong, clear peak between 0.5 and 5 eV, but rises to 72 μm² per μm³ by 5 eV. The sphere's plasmon needs ε₁ near −3.5 and a small ε₂.", "From 2.39 eV to 2.75 eV, ε₁ is negative for one polarisation and positive for another. But to count as hyperbolic it has to be larger in size than ε₂ in both, and no such range is 0.05 eV wide. Within that stretch it comes nearest at 2.64 eV, where ε is −2.7 + 13i across c and 1.7 + 15i along c."]}, "run_times": {"this_property": ["r²SCAN single point with independent-particle optics (10 atoms, 294 k-points, 147-point k-mesh for the optics, 158 bands, k·p interpolation between the k-points): 2.2 min on 4 vCPUs (AMD EPYC)."]}}